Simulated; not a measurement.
{"formula": "K2Sc2HfS6", "space_group": "C2/m", "property": "relaxed structure and formation energy", "method": {"name": "r²SCAN", "program": "dft", "known_error": "On compounds other than oxides and halides in our tests, it missed measured formation enthalpies by 0.06 eV per atom and volumes by 1.6% on average. Its competing phases and elements may have used any of our builds. Put on one zero, their energies agreed within 0.13 meV per atom in nine of ten, but about one magnetic run in fifty ended in another state."}, "notes": ["A learned potential took the relaxation's first steps, and DFT finished it. No distortion of lower symmetry was looked for, except any that an order of spins or orbitals brings, so the crystal may be unstable against one.", "The values with spin–orbit coupling rest on a further run, with no atom moved. All the others leave it out.", "The hull is built from a list of measured and predicted phases of these elements, in the same method. Most of those were relaxed by a learned potential and then loosely by DFT, which in a few left the potential's cell as it was.", "In our tests the cohesive energies of 22 transition metals missed by 0.4 eV per atom on average, and a compound carries its elements' errors in proportion.", "A label such as S1 counts that element's sites, in the structure's order.", "Our list of phases has no other structure of this formula, so none was compared.", "The gap in r²SCAN is typically 20 to 30% too narrow, by our tests."], "structure": {"cell": {"a": 6.489, "b": 11.217, "c": 7.778, "beta": 106.37}, "sites": [["K", "4g", 0, 0.1681, 0], ["Sc", "4h", 0, 0.3332, 0.5], ["Hf", "2c", 0, 0, 0.5], ["S", "4i", 0.2644, 0, 0.3107], ["S", "8j", 0.2284, 0.1641, 0.6898]], "relaxed_in": "r²SCAN", "before_relaxation": {"source": "a calculated one from the Alexandria database", "space_group": "C2/m", "cell": {"a": 6.5, "b": 11.236, "c": 7.837, "beta": 106.3}, "sites": [["K", "4g", 0, 0.168, 0], ["Sc", "4h", 0, 0.3331, 0.5], ["Hf", "2c", 0, 0, 0.5], ["S", "4i", 0.2645, 0, 0.3113], ["S", "8j", 0.2284, 0.164, 0.6893]]}}, "values": {"formation_energy_eV_per_atom": -2.011, "energy_above_hull_meV_per_atom": 0, "cohesive_energy_eV_per_atom": 5.09, "band_gap_eV": 2.01, "gap_is_direct": false, "least_direct_gap_eV": 2.56, "density_g_per_cm3": 3.3, "volume_Å3_per_atom": 24.69, "magnetic_order": "none", "formation_energy_with_spin_orbit_eV_per_atom": -2.01, "band_gap_with_spin_orbit_eV": 1.96, "least_direct_gap_with_spin_orbit_eV": 2.56, "dimensions_of_bonding": 3, "is_polar": false, "nearest_neighbours_Å": {"Hf–S": 2.56, "Sc–S": 2.6, "K–S": 3.16}, "neighbours": {"K": "6 S (2 at 3.16 and 4 at 3.17 Å)", "Sc": "6 S at 2.60 Å [ScS₆ octahedron, angles 86 to 93°]", "Hf": "6 S at 2.56 Å [HfS₆ octahedron]", "S1": "1 Hf at 2.56 Å, 2 Sc at 2.60 Å and 2 K at 3.16 Å", "S2": "1 Hf at 2.56 Å, 2 Sc at 2.60 Å and 2 K at 3.17 Å"}, "shortest_distances_of_other_pairs_Å": {"K–K": 3.73, "Sc–Hf": 3.74, "Sc–Sc": 3.74}, "lowest_mixture_of_other_formulas": [{"formula": "K3Sc3HfS8", "space_group": "R-3m", "share_of_atoms": 0.909, "formation_energy_eV_per_atom": -2.016, "structure_is_from": "Alexandria"}, {"formula": "HfS2", "space_group": "P-3m1", "share_of_atoms": 0.091, "formation_energy_eV_per_atom": -1.804, "structure_is_from": "the Materials Project"}], "energy_above_that_mixture_meV_per_atom": -15}, "notes_on_the_results": {"notes": ["Through its 6 S, Sc shares edges with 3 Sc and 3 Hf. Through its 6 S, Hf shares edges with 6 Sc. That count leaves out K.", "The formation energy is relative to bcc K, hcp Sc (ferromagnetic in r²SCAN, unlike the real metal; the moments lower that metal by about 40 meV per Sc atom), hcp Hf and orthorhombic S₈.", "The relaxed crystal is itself among the listed phases, one from Alexandria.", "No moments survive from a start with parallel spins.", "The band gap is indirect, from Γ to the zone-boundary point k = (0, 1, 0). The least direct gap lies at the zone-boundary point k = (0, 1, 0). Here k is in the reciprocal axes of the conventional cell."]}, "run_times": {"relaxation_and_ground_state": ["The learned potential PET-MAD, first guess at the structure, which DFT may not use (11 atoms): 11 s on 4 vCPUs (Intel Xeon).", "r²SCAN single point, 3 runs (11 atoms): from 7 s (3×3×3 k-mesh) to 19 s (180 k-points) on 4 vCPUs (Intel Xeon), summing to 40 s.", "r²SCAN relaxation (11 atoms, 36 k-points, 4 steps): 14 s on 4 vCPUs (Intel Xeon).", "r²SCAN single point with band energies (11 atoms, 36 k-points, bands at 83 k-points): 5 s on 16 vCPUs (AMD EPYC).", "r²SCAN single point with band energies, 2 runs (11 atoms, 36 k-points): 14 s (bands at 36 k-points) and 23 s (bands at 15 k-points) on 4 vCPUs.", "r²SCAN+SOC single point with band energies (11 atoms, 3×3×3 k-mesh, bands at 11 k-points): 6 s on 16 vCPUs (AMD EPYC).", "Together these used 9.7 vCPU-minutes."]}}